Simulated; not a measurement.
{"formula": "Ca3N2", "space_group": "C2/m", "property": "dielectric response", "method": {"name": "r²SCAN perturbation theory, at 0 K", "program": "dft", "known_error": "In our tests against measurements, in r²SCAN, electronic permittivities of main-group and closed-shell compounds were typically 4% too high (65 crystals), and static ones under 20 were 4% off (85, mostly measured at room temperature)."}, "notes": ["The indices and the reflectance, at normal incidence, hold well below the gap and above the vibrations, and the polarisability is by Clausius and Mossotti's relation. A single permittivity is a mean over directions, and the single index and the reflectance follow from the mean electronic permittivity. The principal indices are listed lowest first, and the birefringence is their spread.", "Tensors have x along a and y in the plane of a and b, and a Born tensor is that of the atom at its site's listed position, with a row for each direction of the field. An element's sites are numbered in the structure's order.", "The listed frequencies are harmonic, at Γ and transverse, with each degenerate set given once. Stability away from Γ wasn't calculated.", "The remaining notes are on the crystal's structure and ground state.", "A real form can lie above another if it is made at high pressure or temperature. DFT can also misrank two forms, as r²SCAN puts rutile above anatase, and hcp Co above bcc.", "The gap in r²SCAN is typically 20 to 30% too narrow, by our tests."], "caution": "Some of these results are doubtful; see the notes after them.", "structure": {"cell": {"a": 14.872, "b": 3.777, "c": 9.299, "beta": 100.51}, "sites": [["Ca", "2a", 0, 0, 0], ["Ca", "4i", 0.0302, 0, 0.6597], ["Ca", "4i", 0.2904, 0, 0.3791], ["Ca", "4i", 0.3278, 0, 0.0346], ["Ca", "4i", 0.3732, 0, 0.7216], ["N", "4i", 0.141, 0, 0.4881], ["N", "4i", 0.1825, 0, 0.1305], ["N", "4i", 0.4692, 0, 0.1885]], "relaxed_in": "r²SCAN", "starting_structure": "a calculated one from the Materials Project"}, "values": {"static_permittivity": 19.6, "electronic_permittivity": 5.62, "ionic_permittivity": 14.0, "refractive_index": 2.37, "principal_refractive_indices": [2.335, 2.355, 2.419], "birefringence": 0.085, "reflectance_below_the_gap": 0.165, "electronic_polarisability_Å3_per_formula_unit": 12.4, "static_permittivity_tensor": [[22.6, 0, -0.7], [0, 18.7, 0], [-0.7, 0, 17.5]], "electronic_permittivity_tensor": [[5.85, 0, 0.04], [0, 5.55, 0], [0.04, 0, 5.45]], "born_charges_e": [{"site": "Ca1", "mean": 2.24, "tensor": [[2.13, 0, 0.07], [0, 2.28, 0], [0.17, 0, 2.31]]}, {"site": "Ca2", "mean": 2.01, "tensor": [[2.04, 0, -0.2], [0, 2.0, 0], [-0.04, 0, 1.98]]}, {"site": "Ca3", "mean": 1.94, "tensor": [[2.14, 0, 0.03], [0, 1.83, 0], [-0.08, 0, 1.85]]}, {"site": "Ca4", "mean": 1.89, "tensor": [[1.99, 0, 0], [0, 1.92, 0], [-0.05, 0, 1.75]]}, {"site": "Ca5", "mean": 2.11, "tensor": [[1.95, 0, 0.17], [0, 2.29, 0], [0.16, 0, 2.1]]}, {"site": "N1", "mean": -2.98, "tensor": [[-3.11, 0, 0.08], [0, -2.99, 0], [0.01, 0, -2.86]]}, {"site": "N2", "mean": -3.01, "tensor": [[-2.87, 0, 0.13], [0, -3.15, 0], [0.2, 0, -3.02]]}, {"site": "N3", "mean": -3.08, "tensor": [[-3.22, 0, -0.24], [0, -3.05, 0], [-0.29, 0, -2.96]]}], "infrared_active_frequencies_cm-1": [81, 97, 122, 150, 153, 155, 166, 196, 202, 216, 265, 291, 313, 334, 338, 339, 347, 360, 371, 458, 522], "permittivity_that_each_adds": [0.91, 1.0, 1.14, 0.81, 1.18, 0.0, 0.75, 0.04, 0.35, 0.69, 0.73, 2.02, 0.08, 0.33, 0.7, 1.15, 0.04, 1.52, 0.27, 0.12, 0.15], "other_optical_frequencies_cm-1": [81, 88, 126, 165, 193, 193, 196, 211, 228, 258, 268, 275, 299, 323, 332, 350, 354, 390, 425, 445, 542], "highest_polar_longitudinal_frequency_cm-1": 578}, "ground_state": {"method": "r²SCAN", "program": "dft", "energy_above_hull_meV_per_atom": 39, "magnetic_order": "none"}, "notes_on_the_results": {"notes": ["The k-mesh may be coarse for the vibrations. It wasn't refined further, since a small error in their forces would change the static permittivity by under 4%.", "Of the 14.0 that the ions add to the mean permittivity, 2.02 comes from the vibration at 291 cm⁻¹ (kinetic energy 51% Ca and 49% N), 1.52 from that at 360 cm⁻¹ (71% N and 29% Ca) and 1.18 from that at 153 cm⁻¹ (93% Ca). The lowest vibration that adds 0.1 or more is at 81 cm⁻¹ (85% Ca and 15% N), and adds 0.91. The polar vibrations' mean frequency, weighted by what each adds and taken over inverse squares, is 162 cm⁻¹.", "The lowest optical vibration's kinetic energy is 85% Ca and 15% N, and the highest one's 89% N and 11% Ca.", "The structure's symmetry forbids piezoelectricity.", "The remaining notes are on the crystal's structure and ground state.", "The crystal lies 39 meV per atom above another structure of this formula, one from the Materials Project in space group Ia-3."]}, "run_times": {"this_property": ["r²SCAN DFPT Γ-point phonons, permittivity and Born charges with their ground state (15 atoms, 60 k-points, further k-points of its own for the field's response): 45 s on 16 vCPUs (AMD EPYC)."]}}